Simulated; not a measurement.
{"formula": "YbCrMnP2", "space_group": "I-4m2", "property": "orbital make-up of the electronic states", "method": {"name": "r²SCAN, with Löwdin's projections of the states", "program": "our DFT code", "known_error": "In our tests on 61 crystals, our DFT code and VASP agreed within 0.05 eV on a centre and 1 point on a share nine times in ten, but another choice of orbitals often changes a share by 10 to 60% of itself, and typically moves a centre by 0.1 eV, or by 0.3 for an early metal's d and 0.7 for a metal's p."}, "notes": ["Our DFT code projects the states on free atoms' orbitals, made orthogonal by Löwdin's method, and our own script averages over energy, so counts and shares are approximate.", "A shell's centre is the mean energy of the middle 80% of its filled states, over all its element's atoms, and its marks are the means around their 10% and 90% points. Its count includes its share of the bonds, so a formally empty shell has one too.", "Energies are from the Fermi level, and states are counted down to −12 eV, or −17 for Yb 5d, Cr 3d and P 3p. A shell may have gaps between its marks, so its centre is a mean and needn't be a level. Weight in a distant band can pull a mark far out, and the centre too.", "Densities of states are of both spins, and are converged to about 5%, except beside narrow peaks and in dips. Those at the Fermi level are averaged over about 0.1 eV, so beside a steep edge they take in its tail.", "The rest of the states lies in shells that aren't named, such as most elements' outer s, or in no orbital, as between the atoms. Most metals' empty p shells aren't projected on, so their neighbours' counts and shares take in part of that weight.", "The d shell of Yb is wide enough to take in part of the neighbours' states, so its weight in the filled states and at the Fermi level can be too high.", "These states are calculated without spin–orbit coupling, which would split Yb 4f.", "The remaining notes are on the crystal's structure and ground state.", "r²SCAN binds trivalent Yb too weakly, by about 0.6 eV for each Yb atom beyond its usual error, and divalent YbCl₂ by 0.4, in our tests against measurement. It also puts Yb's filled 4f levels too high, which narrows the gap of a compound of divalent Yb or closes it. r²SCAN puts the magnetic metals Cr, Fe and Co too low in energy beside many of their compounds, so one that has been made can seem unstable, most of all where that element is among its competing phases.", "r²SCAN can give a metal moments that are too large, or that the real one lacks, and can choose the wrong order."], "caution": "The crystal's structure or ground state is in some doubt; see the notes after the results.", "values": {"filled_shells": {"Yb 5d": {"electrons_per_atom": 1.9, "centre_eV": null, "lower_mark_eV": null, "upper_mark_eV": -0.9}, "Yb 4f": {"electrons_per_atom": 13.7, "centre_eV": -0.5, "lower_mark_eV": -0.7, "upper_mark_eV": -0.3}, "Cr 3d": {"electrons_per_atom": 5.1, "centre_eV": -2.45, "lower_mark_eV": -5.2, "upper_mark_eV": -0.7}, "Mn 3d": {"electrons_per_atom": 5.7, "centre_eV": -3.15, "lower_mark_eV": -5.1, "upper_mark_eV": -1.1}, "P 3p": {"electrons_per_atom": 3.8, "centre_eV": -4.18, "lower_mark_eV": -6.0, "upper_mark_eV": -1.4}}, "states_at_the_fermi_level_per_eV_per_atom": 0.66, "mean_states_per_eV_per_atom_in_ranges_from_the_fermi_level": {"−1.5 to 0 eV": 2.31, "−0.3 to 0 eV": 0.85, "0 to 0.3 eV": 0.47, "0 to 1.5 eV": 0.7}, "shares_at_the_fermi_level_percent": {"Yb 4f": 35, "Cr 3d": 24, "Mn 3d": 16, "P 3p": 15, "Yb 5d": 3, "the rest": 6}, "states_at_the_fermi_level_per_eV_per_atom_of_its_element": {"Yb 5d": 0.1, "Yb 4f": 1.15, "Cr 3d": 0.81, "Mn 3d": 0.52, "P 3p": 0.26}}, "structure": {"cell": {"a": 3.849, "c": 11.223}, "sites": [["Yb", "2a", 0, 0, 0], ["Cr", "2c", 0, 0.5, 0.25], ["Mn", "2d", 0, 0.5, 0.75], ["P", "4e", 0, 0, 0.3751]], "relaxed_in": "r²SCAN", "starting_structure": "a calculated one from the Open Quantum Materials Database"}, "ground_state": {"method": "r²SCAN", "program": "our DFT code", "energy_above_hull_meV_per_atom": 10, "magnetic_order": "ferrimagnetic"}, "notes_on_the_results": {"notes": ["Part of Yb 5d lies far down, among the s bands, which pull its lower mark down to −11.8 eV, and can pull its centre too, which comes out at −5.10 eV, so neither is given as a value.", "Within 1.5 eV of the Fermi level the density of states, per eV and atom and averaged over about 0.1 eV, is highest (7.80) at −0.55 eV. It stays above half of that from −0.68 to −0.33 eV. Within 1.5 eV of the Fermi level it is lowest (0.27) at +0.55 eV.", "The remaining notes are on the crystal's structure and ground state.", "Spin–orbit coupling takes the ground state's density of states at the Fermi level from 0.66 to 0.84 per eV per atom. So large a change may come from a sharp peak, and is then unreliable."]}, "run_times": {"this_property": ["Our DFT code, r²SCAN single point with density of states (5 atoms, 10×10×10 k-mesh, 18×18×18 k-mesh for the density of states, spin-polarised): 71 s on 16 vCPUs (Intel Xeon)."]}}